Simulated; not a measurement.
{"property": "how strain changes a hop's barrier", "host": "fcc Al", "formula": "Al", "defect": "Mn on a site of Al paired with a vacancy of Al", "symbol": "Mn_Al–v_Al", "method": "Plane-wave PAW DFT, in a supercell of 108 sites with 6×6×6 k-points, Methfessel–Paxton smearing of 0.2 eV and the defect's own symmetry, at 0 K and without vibrations, dispersion or spin–orbit coupling. The starts are the lowest form and the highest saddle of the lowest path for long-range travel that a search with elastic bands had found in r²SCAN, without strain and with an older build. That path keeps the vacancy within 4.0 Å of the guest. PBEsol relaxed the atoms to 0.005 eV/Å without strain, and to 0.01 at each strain of the series. The saddle, to twice those forces, came from a minimum-mode search on 2×2×2 k-points that tested its curvature and order once but not its ends, and was mostly followed by relaxations across that mode and our own Newton steps along it. r²SCAN and RPBE each moved the atoms again, without strain. Each method has its own lattice and elastic constants, and its cutoff's middle is 390 eV in PBEsol, 570 eV in r²SCAN and 390 eV in RPBE. Each relaxed cell was searched for lower electronic states of that symmetry. A strained one starts from the unstrained structure and magnetic order, so another form may come lower under strain. Dipoles come from the stress less the perfect supercell's, averaged over the defect's own symmetry.", "known_error": "This kind missed its check against measurements. The main methods missed five measured migration volumes, all small and four of them in metals, by 93% of their mean size on average, and one in its sign. PBEsol came within 15% on average of ten activation volumes of diffusion in Cu, Ag, Au and Al, but those are mostly the vacancy's formation. Five interstitials' anisotropies at rest in bcc metals came within 4% on average, though four were measured only as one range. No compound or saddle's anisotropy was checked. The k-mesh suits the barrier and the migration volume, in which its error mostly cancels, but is coarse for each state's own relaxation volume and dipole. ", "definitions": "Strain and stress are positive in tension. The conventional cell's a lies along x and its b in the plane of x and y, and tensors are listed as xx, yy, zz, yz, xz and xy. The elastic dipole is minus the formation energy's slope in the strain, with the atoms' chemical potentials fixed. The relaxation volume is that energy's slope in the pressure, where 1 Å³ is 6.24 meV/GPa. It's the crystal's change of volume at a fixed number of sites. An atom's listed neighbours are only its nearest, and may leave out bonds that are over about a tenth longer. So these volumes and the series leave out the new site that a vacancy's atom may take elsewhere, which its formation volume and enthalpy would include. The barrier is the saddle's energy over the lowest form's, which needn't lie beside it, and leaves out the defect's formation. The migration dipole is the saddle's less the mean over the lowest form's orientations, and a positive migration volume means that pressure raises the barrier. Under biaxial strain the crystal is a film on the named plane with a free face, and under uniaxial stress a bar along the named direction with free sides, both by linear elasticity. Slopes are for the printed orientation under each equivalent plane or direction. The series takes at each sign the one that lowers the energy most, as if the defect could turn, and does so for the form and the saddle separately, so it gives the easiest copy of this hop, which needn't be enough for long-range travel. The barrier's slopes hold only while a strain splits the lowest form's orientations by less than kT.", "notes": ["Another form lay within 0.15 eV of the lowest, and could fall below it under strain.", "At a biaxial strain of -2% in PBEsol, the lowest form may have changed its form, as its spin moved."], "host_crystal": {"space_group": "Fm-3m", "a_b_c_Å": {"PBEsol": [4.015, 4.015, 4.015], "r²SCAN": [3.994, 3.994, 3.994], "RPBE": [4.065, 4.065, 4.065]}, "volume_per_atom_Å3": {"PBEsol": 16.18, "r²SCAN": 15.93, "RPBE": 16.8}, "bulk_modulus_GPa": {"PBEsol": 82, "r²SCAN": 92, "RPBE": 76}, "elastic_constants_in_PBEsol_GPa": {"C11": 118, "C12": 64, "C44": 36}}, "lowest_form": {"structure_in_PBEsol": {"point_group_within_0.04_Å": "4mm", "in_words": "One Mn has 12 Al at 2.73 to 2.77 Å, and lies on a site of Al, which in the perfect crystal has 12 neighbours at a mean 2.84 Å. A site of Al, which in the perfect crystal has 12 neighbours at a mean 2.84 Å, is empty, with 12 Al at 2.75 to 2.81 Å from its middle. The largest moments, in μB, are 1.98 on Mn.", "nearest_atoms_Å": ["Mn 1.99 0.00 0.00", "Al 0.06 1.93 0.00", "Al 0.06 0.00 1.93", "Al 0.06 -1.93 0.00", "Al 0.06 0.00 -1.93", "Al -1.96 1.94 1.94", "Al -1.96 -1.94 1.94", "Al -1.96 1.94 -1.94", "Al -1.96 -1.94 -1.94", "Al 2.02 1.95 1.95", "Al 2.02 -1.95 1.95", "Al 2.02 1.95 -1.95", "Al 2.02 -1.95 -1.95", "Al 3.97 1.95 0.00", "Al 3.97 0.00 1.95", "Al 3.97 -1.95 0.00", "Al 3.97 0.00 -1.95", "Al -3.96 1.98 0.00", "Al -3.96 0.00 1.98", "Al -3.96 -1.98 0.00"]}, "change_in_the_cell's_moment_μB": {"PBEsol": 2.0, "r²SCAN": 3.3, "RPBE": 2.7}, "guest's_moment_μB": {"PBEsol": 2.0, "r²SCAN": 3.3, "RPBE": 2.7}, "Bader_charges_and_volumes_in_PBEsol": "Mn -0.68 e and 17.0 Å³", "elastic_dipole_eV": {"PBEsol": [-7.5, -8.0, -8.0, 0.0, 0.0, 0.0], "r²SCAN": [-4.7, -4.6, -4.6, 0.0, 0.0, 0.0], "RPBE": [-5.7, -6.2, -6.2, 0.0, 0.0, 0.0]}, "relaxation_volume_Å3": {"PBEsol": -15.3, "r²SCAN": -8.1, "RPBE": -12.7}}, "saddle": {"structure_in_PBEsol": {"point_group_within_0.04_Å": "mmm", "in_words": "One Mn lies between the sites, with 4 Al at 2.54 Å. A site of Al, which in the perfect crystal has 12 neighbours at a mean 2.84 Å, is empty, with 2 Al at 2.63 Å and 9 Al at 2.79 to 2.91 Å from its middle. A second has the same distances. The largest moments, in μB, are 3.16 on Mn.", "nearest_atoms_Å": ["Mn 0.00 0.00 0.00", "Al 0.98 -0.98 2.12", "Al -0.98 0.98 2.12", "Al 0.98 -0.98 -2.12", "Al -0.98 0.98 -2.12", "Al -2.83 0.88 0.00", "Al -0.88 2.83 0.00", "Al 2.83 -0.88 0.00", "Al 0.88 -2.83 0.00", "Al 2.98 2.98 0.00", "Al -2.98 -2.98 0.00", "Al -2.97 -1.02 2.00", "Al 1.02 2.97 2.00", "Al 2.97 1.02 2.00", "Al -1.02 -2.97 2.00", "Al -2.97 -1.02 -2.00", "Al 1.02 2.97 -2.00", "Al 2.97 1.02 -2.00", "Al -1.02 -2.97 -2.00"]}, "change_in_the_cell's_moment_μB": {"PBEsol": 3.1, "r²SCAN": 3.6, "RPBE": 3.4}, "guest's_moment_μB": {"PBEsol": 3.2, "r²SCAN": 3.8, "RPBE": 3.5}, "Bader_charges_and_volumes_in_PBEsol": "Mn -0.58 e and 20.2 Å³"}, "hop": {"largest_moves_between_its_ends": "Mn by (2.1, 2.1, 0.0) Å", "barrier_eV": {"PBEsol": 1.37, "r²SCAN": 1.2, "RPBE": 1.13}, "migration_dipole_eV": {"PBEsol": [2.3, 2.3, 7.9, 0.0, 0.0, 2.1], "r²SCAN": [1.0, 1.0, 7.3, 0.0, 0.0, 1.5], "RPBE": [1.7, 1.7, 7.0, 0.0, 0.0, 1.5]}, "migration_volume_Å3": {"PBEsol": 8.1, "r²SCAN": 5.5, "RPBE": 7.4}, "slopes_of_the_barrier": {"meV_per_%_of_biaxial_strain": {"(1 1 1), (1 1 -1)": {"PBEsol": -21, "r²SCAN": -20, "RPBE": -18}, "(1 -1 -1), (1 -1 1)": {"PBEsol": -72, "r²SCAN": -55, "RPBE": -57}}, "meV_per_%_of_strain_under_uniaxial_stress": {"[1 0 0], [0 1 0]": {"PBEsol": 13, "r²SCAN": 17, "RPBE": 14}, "[0 0 1]": {"PBEsol": -63, "r²SCAN": -67, "RPBE": -58}}}, "classical_rates_with_an_assumed_prefactor_of_1e13_per_s": {"at_400_°C": {"log10_of_hops_per_s": {"PBEsol": 2.7, "r²SCAN": 4.0, "RPBE": 4.6}, "factor_at_1_GPa_of_pressure": {"PBEsol": 0.42, "r²SCAN": 0.55, "RPBE": 0.45}, "range_of_the_methods_in_decades": 1.9}}}, "agreement_of_the_methods": "Each of the defect's volumes and slopes has 3 methods. Of the 7 that aren't close to zero, they agree on every sign, and their range is a median 24% of the largest size.", "series_in_PBEsol": {"hydrostatic_pressure": {"volume_change_%": [-1.5, 0.0, 1.5], "pressure_GPa": [1.28, 0.0, -1.19], "lowest_form": {"mean_distance_from_Mn_to_its_12_nearest_Al_Å": [2.738, 2.753, 2.767], "mean_distance_from_an_empty_site_of_Al_to_its_neighbours_Å": [2.769, 2.785, 2.799]}, "saddle": {"mean_distance_from_Mn_to_its_4_nearest_Al_Å": [2.523, 2.535, 2.548], "mean_distance_from_an_empty_site_of_Al_to_its_neighbours_less_any_that_has_left_its_site_Å": [2.795, 2.809, 2.824]}, "barrier_eV": [1.437, 1.373, 1.312]}, "biaxial_strain_on_(1 1 1)_unless_another_is_named": {"strain_%": [-2.0, -1.0, 0.0, 1.0, 2.0], "stress_GPa": [-3.16, -1.48, 0.0, 1.28, 2.36], "volume_change_per_unit_strain": 1.12, "lowest_form": {"mean_distance_from_Mn_to_its_12_nearest_Al_Å": [2.726, 2.74, 2.753, 2.762, 2.771], "mean_distance_from_an_empty_site_of_Al_to_its_neighbours_Å": [2.761, 2.773, 2.785, 2.796, 2.806]}, "saddle": {"plane": ["(1 1 1)", "(1 1 1)", null, "(1 -1 -1)", "(1 -1 -1)"], "mean_distance_from_Mn_to_its_4_nearest_Al_Å": [2.51, 2.522, 2.535, 2.541, 2.547], "mean_distance_from_an_empty_site_of_Al_to_its_neighbours_less_any_that_has_left_its_site_Å": [2.785, 2.797, 2.809, 2.819, 2.828]}, "barrier_eV": [1.432, 1.402, 1.373, 1.306, 1.251]}, "uniaxial_stress_along_[1 0 0]_unless_another_is_named": {"strain_%": [-1.0, 0.0, 1.0], "stress_GPa": [-0.74, 0.0, 0.73], "volume_change_per_unit_strain": 0.3, "lowest_form": {"direction": ["[0 1 0]", null, "[1 0 0]"], "mean_distance_from_Mn_to_its_12_nearest_Al_Å": [2.749, 2.753, 2.755], "mean_distance_from_an_empty_site_of_Al_to_its_neighbours_Å": [2.782, 2.785, 2.789]}, "saddle": {"direction": ["[1 0 0]", null, "[0 0 1]"], "mean_distance_from_Mn_to_its_4_nearest_Al_Å": [2.536, 2.535, 2.545], "mean_distance_from_an_empty_site_of_Al_to_its_neighbours_less_any_that_has_left_its_site_Å": [2.806, 2.809, 2.813]}, "barrier_eV": [1.361, 1.373, 1.316]}}, "run_times": ["PBEsol relaxation and search for lower states of the perfect supercell, in the DFT code (108 atoms): 37 s on 16 vCPUs (AMD EPYC).", "PBEsol relaxation and search for lower states, in the DFT code (107 atoms): 343 s on 32 vCPUs (AMD EPYC 9755).", "PBEsol relaxations and searches for lower states under strain of the perfect supercell, in the DFT code, 6 runs (108 atoms): 57 to 175 s each on 16 vCPUs (AMD EPYC).", "PBEsol relaxations and searches for lower states under strain, in the DFT code, 3 runs (107 atoms): 339 to 4,059 s each on 32 vCPUs (AMD EPYC, AMD EPYC 9755, Intel Xeon).", "PBEsol saddle search, in the DFT code (107 atoms): 277 s on 32 vCPUs (AMD EPYC 9755).", "PBEsol saddle search and search for lower states, in the DFT code (107 atoms): 535 s on 32 vCPUs (Intel Xeon).", "PBEsol saddle searches and searches for lower states under strain, in the DFT code, 3 runs (107 atoms): 309 to 945 s each on 32 vCPUs (AMD EPYC, Intel Xeon).", "r²SCAN relaxation and search for lower states of the perfect supercell, in the DFT code (108 atoms): 62 s on 16 vCPUs (AMD EPYC).", "r²SCAN relaxation and search for lower states, in the DFT code (107 atoms): 401 s on 32 vCPUs (AMD EPYC 9755).", "r²SCAN saddle search and search for lower states, in the DFT code (107 atoms): 478 s on 32 vCPUs (AMD EPYC 9755).", "RPBE relaxation and search for lower states of the perfect supercell, in the DFT code (108 atoms): 37 s on 16 vCPUs (AMD EPYC).", "RPBE relaxation and search for lower states, in the DFT code (107 atoms): 268 s on 32 vCPUs (AMD EPYC 9755).", "RPBE saddle search and search for lower states, in the DFT code (107 atoms): 164 s on 32 vCPUs (Intel Xeon)."]}